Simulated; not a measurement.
{"formula": "BaPdPtSb2", "space_group": "I4/mmm", "property": "relaxed structure and formation energy", "method": {"name": "r²SCAN+rVV10", "program": "our DFT code"}, "notes": ["A learned potential took the relaxation's first steps, and DFT finished it. No distortion of lower symmetry was looked for, except any that an order of spins or orbitals brings, so the crystal may be unstable against one.", "The values with spin–orbit coupling rest on a further run, with no atom moved. All the others leave it out. In our tests on six compounds, our DFT code and VASP differed by 0.01 eV per atom on average in the coupling's effect on the formation energy.", "The hull is built from a list of measured and predicted phases of these elements, in the same method. Most of those were relaxed by a learned potential and then loosely by DFT, which in a few left the potential's cell as it was.", "In our tests the cohesive energies of 22 transition metals missed by 0.4 eV per atom on average, and a compound carries its elements' errors in proportion.", "The states at the Fermi level are averaged over about 0.1 eV.", "A label such as Sb1 counts that element's sites, in the structure's order.", "The formation energy is relative to bcc Ba, fcc Pd (ferromagnetic in r²SCAN+rVV10, unlike the real metal; the moments lower that metal by about 10 meV per Pd atom), fcc Pt and rhombohedral Sb.", "Our list of phases has no other structure of this formula, so none was compared."], "values": {"formation_energy_eV_per_atom": -0.88, "energy_above_hull_meV_per_atom": 11, "cohesive_energy_eV_per_atom": 4.56, "band_gap_eV": 0.0, "states_at_fermi_level_per_eV_per_atom": 0.36, "unenhanced_sommerfeld_coefficient_mJ_per_K2_per_mol_of_atoms": 0.85, "density_g_per_cm3": 9.32, "volume_Å3_per_atom": 24.31, "magnetic_order": "none", "formation_energy_with_spin_orbit_eV_per_atom": -0.868, "band_gap_with_spin_orbit_eV": 0.0, "states_at_fermi_level_with_spin_orbit_per_eV_per_atom": 0.36, "dimensions_of_bonding": 3, "is_polar": false, "nearest_neighbours_Å": {"Pt–Sb": 2.68, "Pd–Sb": 2.79, "Ba–Sb": 3.53}, "neighbours": {"Ba": "8 Sb (4 at 3.53 and 4 at 3.66 Å), 4 Pd at 3.55 Å and 4 Pt at 3.67 Å", "Pd": "4 Sb at 2.79 Å, 4 Pd at 3.34 Å and 4 Ba at 3.55 Å", "Pt": "5 Sb (4 at 2.68 and 1 at 2.69 Å) and 4 Ba at 3.67 Å", "Sb1": "4 Pt at 2.68 Å, 4 Sb at 3.34 Å and 4 Ba at 3.66 Å", "Sb2": "1 Pt at 2.69 Å, 4 Pd at 2.79 Å, 1 Sb at 3.00 Å and 4 Ba at 3.53 Å"}, "lowest_mixture_of_other_formulas": [{"formula": "Ba2PdPt3Sb4", "space_group": "P-4m2", "share_of_atoms": 0.667, "formation_energy_eV_per_atom": -0.901, "structure_is_from": "Alexandria"}, {"formula": "BaPd2Sb2", "space_group": "P4/nmm", "share_of_atoms": 0.333, "formation_energy_eV_per_atom": -0.873, "structure_is_from": "the Materials Project"}], "energy_above_that_mixture_meV_per_atom": 11}, "structure": {"cell": {"a": 4.718, "c": 21.84}, "sites": [["Ba", "4e", 0, 0, 0.1216], ["Pd", "4c", 0, 0.5, 0], ["Pt", "4e", 0, 0, 0.3081], ["Sb", "4d", 0, 0.5, 0.25], ["Sb", "4e", 0, 0, 0.4314]], "relaxed_in": "r²SCAN+rVV10", "before_relaxation": {"source": "a calculated one, made by putting other elements into a structure from the Materials Project or the Crystallography Open Database and relaxing it with the learned potential PET-OMat", "space_group": "I4/mmm", "cell": {"a": 4.783, "c": 22.007}, "sites": [["Ba", "4e", 0, 0, 0.1223], ["Pd", "4c", 0, 0.5, 0], ["Pt", "4e", 0, 0, 0.308], ["Sb", "4d", 0, 0.5, 0.25], ["Sb", "4e", 0, 0, 0.4311]]}}, "notes_on_the_results": {"notes": ["No lower state came from starting with parallel or opposed spins."], "on_the_method": {"known_error": "On compounds with a large volume per atom in our tests, it missed measured formation enthalpies by 0.06 eV per atom and volumes by 1.7% on average. Its competing phases and elements may have used any of our builds. Put on one zero, their energies agreed within 0.13 meV per atom in nine of ten, but about one magnetic run in fifty ended in another state."}}, "run_times": {"relaxation_and_ground_state": ["Our DFT code, r²SCAN+rVV10 single point, 7 runs (10 atoms): from 8 s (128 k-points, light settings) to 18 s (128 k-points, spin-polarised, light settings) on 4 vCPUs (AMD EPYC), summing to 90 s.", "Our DFT code, r²SCAN+rVV10 single point, 5 runs: from 12 s (10 atoms, 512 k-points) to 27 s (20 atoms, 100 k-points, spin-polarised, light settings) on 16 vCPUs (AMD EPYC), summing to 92 s.", "Our DFT code, r²SCAN+rVV10 relaxation (10 atoms, 243 k-points, 5 steps): 11 s on 16 vCPUs (AMD EPYC).", "Our DFT code, r²SCAN+rVV10 single point with band energies (10 atoms, 243 k-points, bands at 87 k-points): 12 s on 16 vCPUs (AMD EPYC).", "Our DFT code, r²SCAN+rVV10 single point with density of states (10 atoms, 72 k-points, 576-point k-mesh for the density of states): 10 s on 16 vCPUs (AMD EPYC).", "Our DFT code, r²SCAN+rVV10+SOC single point with density of states (10 atoms, 72 k-points, 576-point k-mesh for the density of states): 22 s on 16 vCPUs (AMD EPYC).", "Together these used 45 vCPU-minutes."]}}